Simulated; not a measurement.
{"conductor": "TiSi2 (C54)", "space_group": "Fddd (70)", "shape": "a free-standing (001) film", "atoms_in_the_bare_cut's_repeat": "Ti14Si28", "nominal_thickness_nm_at_r²SCAN's_lattice": 2.98, "series": ["The (001) films of TiSi2 (C54)", "Conductors' bare films of about 3 nm in thickness"], "about": "The ballistic conductance counts the channels that are open along the current, with the atoms at rest. It's the most that this perfect periodic structure could pass, with ideal contacts, and isn't a resistivity: a real line conducts far less once it's longer than a mean free path, and roughness can scatter its surface's states most.", "method": "Plane-wave PAW DFT in VASP, in r²SCAN, PBEsol and RPBE, at 450 eV, with the datasets Si and Ti_pv, about 15 Å of vacuum and no dipole correction. The structure is r²SCAN's, and in PBEsol and RPBE it's scaled evenly to that method's own bulk volume, without being relaxed again. The self-consistent run, which gives the work function, has a Gaussian smearing of 0.06 eV, and k-points that span 60 Å or more. In its fixed potential we took the bands and their slopes at 240 k-points in r²SCAN. Our own script then continued each level linearly across its cell of that mesh, found the chemical potential at 300 K, and averaged the number of open channels over the electrons' energies. The bulk's values are calculated likewise, along the same direction. The nominal thickness is that of a layer that holds the conductor's atoms at the bulk's mean volume for an atom. The excess energy is at 0 K, over as much of the bulk crystal as its atoms make. 1 fΩ m² is 10⁻¹⁵ Ω m², and one quantum is 77.5 µS.", "structure_found_by": "It's a flat cut through the crystal. It keeps r²SCAN's bulk lattice along its plane, in the shortest repeat. PBEsol relaxed all its atoms, both as cut and from a shaken start with no symmetry. The shaken one ended no lower, to within 11 meV, so r²SCAN then relaxed the other. Longer repeats and other packings weren't searched, so it needn't be the lowest form, and a real film might reconstruct or break up. r²SCAN's relaxation has 0.1 eV of smearing, and k-points that span 40 Å or more. With those it also tried a start with parallel moments and one with mixed signs. No moment of 0.1 μB stayed that lowers the cell by 3 meV, so the final runs start with no spin.", "tests": "Our sums gave free electrons' exact conductance within 1% in one, two and three dimensions, but they can miscount at a node or a small gap, usually upwards, unless the mesh there is very fine. Several metals' bulk conductances are within about 1% of those that a second code, our DFT code, gave by another method, and CoSi's and CuAl2's within 3%. A finer mesh moved most tested bulks' by at most about 1%. In seven films, of Cu, Ru, Mo, NiAl, MoP, CoSi and NbAs, a cutoff of 600 eV, 5 Å more vacuum, denser k-points or a finer mesh for the bands moved r²SCAN's conductance by at most 1.1%, its excess energy by 0.4% and its work function by 0.03 eV (0.7%). ", "lab_check": "The conductance hasn't been checked against measurements. The work functions missed our check, on 24 clean faces of ten elements, in films of 1.5 nm or more, against Derry, Kern and Worth's recommended values (as arXiv:1902.07811 quotes them). On average r²SCAN's were 0.28 eV (5.9%) off, PBEsol's 0.20 eV (4.2%) and RPBE's 0.41 eV (8.7%), mostly too low, where our mark was 5%. Their changes between faces were 38 to 43% off, against a mark of 35%, though about 89% had the right sign.", "results": {"r²SCAN": {"ballistic_conductance_along": {"[1-10]": {"in_quanta_of_2e2_over_h_per_nm_of_width": 18.1, "per_area_of_the_cross_section_per_fOhm_m2": 0.469, "the_bulk's_per_fOhm_m2": 0.622, "over_the_bulk's": 0.754, "quanta_with_the_chemical_potential_shifted_by_eV": {"-0.2": 20.9, "-0.1": 19.6, "+0.1": 18.2, "+0.2": 19.4}, "conductivity_over_the_bulk's_if_all_states_had_one_lifetime": 0.56}, "[100]": {"in_quanta_of_2e2_over_h_per_nm_of_width": 21.0, "per_area_of_the_cross_section_per_fOhm_m2": 0.545, "the_bulk's_per_fOhm_m2": 0.669, "over_the_bulk's": 0.814, "quanta_with_the_chemical_potential_shifted_by_eV": {"-0.2": 24.5, "-0.1": 23.0, "+0.1": 20.9, "+0.2": 21.9}, "conductivity_over_the_bulk's_if_all_states_had_one_lifetime": 0.659}}, "density_of_states_at_the_chemical_potential_per_eV_and_atom_of_the_conductor": 0.364, "the_bulk's_density_of_states": 0.356, "work_function_eV": 3.6, "excess_energy_eV_per_atom": 0.117, "excess_energy_per_nominal_surface_J_m2": 2.01}, "PBEsol": {"lengths_scaled_by": 0.9958, "ballistic_conductance_along": {"[1-10]": {"in_quanta_of_2e2_over_h_per_nm_of_width": 18.1, "per_area_of_the_cross_section_per_fOhm_m2": 0.471, "the_bulk's_per_fOhm_m2": 0.624, "over_the_bulk's": 0.755, "quanta_with_the_chemical_potential_shifted_by_eV": {"-0.2": 21.1, "-0.1": 19.6, "+0.1": 18.2, "+0.2": 19.2}, "conductivity_over_the_bulk's_if_all_states_had_one_lifetime": 0.561}, "[100]": {"in_quanta_of_2e2_over_h_per_nm_of_width": 21.0, "per_area_of_the_cross_section_per_fOhm_m2": 0.547, "the_bulk's_per_fOhm_m2": 0.672, "over_the_bulk's": 0.813, "quanta_with_the_chemical_potential_shifted_by_eV": {"-0.2": 24.8, "-0.1": 23.0, "+0.1": 20.7, "+0.2": 21.4}, "conductivity_over_the_bulk's_if_all_states_had_one_lifetime": 0.653}}, "density_of_states_at_the_chemical_potential_per_eV_and_atom_of_the_conductor": 0.389, "the_bulk's_density_of_states": 0.38, "work_function_eV": 3.68, "excess_energy_eV_per_atom": 0.124, "excess_energy_per_nominal_surface_J_m2": 2.14}, "RPBE": {"lengths_scaled_by": 1.0101, "ballistic_conductance_along": {"[1-10]": {"in_quanta_of_2e2_over_h_per_nm_of_width": 18.2, "per_area_of_the_cross_section_per_fOhm_m2": 0.469, "the_bulk's_per_fOhm_m2": 0.613, "over_the_bulk's": 0.765, "quanta_with_the_chemical_potential_shifted_by_eV": {"-0.2": 21.0, "-0.1": 19.7, "+0.1": 18.7, "+0.2": 19.5}, "conductivity_over_the_bulk's_if_all_states_had_one_lifetime": 0.561}, "[100]": {"in_quanta_of_2e2_over_h_per_nm_of_width": 21.2, "per_area_of_the_cross_section_per_fOhm_m2": 0.545, "the_bulk's_per_fOhm_m2": 0.661, "over_the_bulk's": 0.825, "quanta_with_the_chemical_potential_shifted_by_eV": {"-0.2": 24.6, "-0.1": 23.0, "+0.1": 21.7, "+0.2": 22.3}, "conductivity_over_the_bulk's_if_all_states_had_one_lifetime": 0.661}}, "density_of_states_at_the_chemical_potential_per_eV_and_atom_of_the_conductor": 0.423, "the_bulk's_density_of_states": 0.397, "work_function_eV": 3.51, "excess_energy_eV_per_atom": 0.104, "excess_energy_per_nominal_surface_J_m2": 1.75}}, "agreement_on_the_conductance_per_area": {"[1-10]": {"range_across_methods_as_percent_of_their_mean": 1, "it_is": "below the bulk's in every method"}, "[100]": {"range_across_methods_as_percent_of_their_mean": 0, "it_is": "below the bulk's in every method"}}, "inside_the_film": {"about": "In r²SCAN. The shares of the conductance along [1-10] weigh each state by its projections on the atoms' spheres, which favour d orbitals.", "layers": 14, "spacings_of_the_top_layers_in_the_bulk_and_here_A": [[2.131, 2.12], [2.131, 2.142], [2.131, 2.124]], "percent_of_the_conductance_by_layer_from_the_top": [["TiSi2", 10.2], ["TiSi2", 5.8], ["TiSi2", 6.4], ["TiSi2", 6.3], ["TiSi2", 6.6], ["TiSi2", 7.4], ["TiSi2", 7.4], ["TiSi2", 7.4], ["TiSi2", 7.4], ["TiSi2", 6.6], ["TiSi2", 6.3], ["TiSi2", 6.4], ["TiSi2", 5.8], ["TiSi2", 10.2]], "surface_states": {"about": "States with over three quarters of their weight within 5 Å of the outermost atoms. We haven't tested which of them are topological.", "percent_of_the_conductance": 10, "percent_of_the_atoms_that_lie_there": 43}}, "structure_in_r²SCAN": {"repeat_A": [[4.7607, 0.0, 0.0], [-2.3597, 4.1347, 0.0]], "currents'_directions": {"[1-10]": [1.0, 0.0, 0.0], "[100]": [0.502, 0.865, 0.0]}, "atoms_A": [["Si", 4.845, -5.478, 7.514], ["Si", 4.635, -2.792, 7.514], ["Ti", 2.36, -4.135, 7.499], ["Si", 5.901, -4.8, 9.647], ["Si", 3.58, -3.47, 9.647], ["Ti", 3.54, -6.202, 9.595], ["Si", 5.975, -3.45, 11.772], ["Si", 3.505, -4.82, 11.772], ["Ti", 5.92, -6.202, 11.771], ["Si", 2.338, -2.736, 13.899], ["Si", 7.142, -5.533, 13.899], ["Ti", 4.74, -4.135, 13.89], ["Si", 4.765, -5.528, 16.026], ["Si", 4.715, -2.741, 16.026], ["Ti", 2.36, -4.135, 16.022], ["Si", 5.896, -4.806, 18.155], ["Si", 3.584, -3.464, 18.155], ["Ti", 3.54, -6.202, 18.154], ["Si", 5.964, -3.463, 20.285], ["Si", 3.516, -4.807, 20.285], ["Ti", 5.92, -6.202, 20.285], ["Si", 2.336, -2.739, 22.415], ["Si", 7.144, -5.53, 22.415], ["Ti", 4.74, -4.135, 22.415], ["Si", 4.764, -5.531, 24.545], ["Si", 4.716, -2.738, 24.545], ["Ti", 2.36, -4.135, 24.546], ["Si", 5.895, -4.809, 26.674], ["Si", 3.585, -3.461, 26.674], ["Ti", 3.54, -6.202, 26.678], ["Si", 5.963, -3.466, 28.801], ["Si", 3.517, -4.804, 28.801], ["Ti", 5.92, -6.202, 28.81], ["Si", 2.325, -2.752, 30.928], ["Si", 7.155, -5.517, 30.928], ["Ti", 4.74, -4.135, 30.929], ["Si", 4.759, -5.537, 33.053], ["Si", 4.721, -2.732, 33.053], ["Ti", 2.36, -4.135, 33.105], ["Si", 5.815, -4.859, 35.186], ["Si", 3.665, -3.41, 35.186], ["Ti", 3.54, -6.202, 35.201]]}, "run_times": ["r²SCAN relaxation of a bulk crystal, in VASP, 2 runs (6 atoms): 101 to 345 s each on 16 vCPUs (AMD EPYC).", "r²SCAN bands of a bulk crystal, in VASP (6 atoms): 865 s on 32 vCPUs (AMD EPYC).", "PBEsol relaxation of a bulk crystal, in VASP, 2 runs (6 atoms): 52 to 232 s each on 16 vCPUs (AMD EPYC).", "PBEsol bands of a bulk crystal, in VASP (6 atoms): 338 s on 32 vCPUs (Intel Xeon).", "RPBE relaxation of a bulk crystal, in VASP, 2 runs (6 atoms): 48 to 154 s each on 16 vCPUs (AMD EPYC).", "RPBE bands of a bulk crystal, in VASP (6 atoms): 447 s on 32 vCPUs (AMD EPYC).", "PBEsol relaxation of a film, in VASP, 2 runs (42 atoms): 1,809 to 5,254 s each on 32 vCPUs (AMD EPYC, Intel Xeon).", "r²SCAN relaxation of a film, in VASP (42 atoms): 7,951 s on 32 vCPUs (Intel Xeon).", "r²SCAN single point of a film, in VASP, 2 runs (42 atoms): 10,356 to 11,959 s each on 32 vCPUs (AMD EPYC, Intel Xeon).", "r²SCAN bands of a film, in VASP (42 atoms): 20,759 s on 32 vCPUs (AMD EPYC).", "r²SCAN single point of a bulk crystal, in VASP (6 atoms): 268 s on 16 vCPUs (Intel Xeon).", "PBEsol bands of a film, in VASP (42 atoms): 9,903 s on 32 vCPUs (AMD EPYC).", "PBEsol single point of a bulk crystal, in VASP (6 atoms): 182 s on 16 vCPUs (AMD EPYC).", "RPBE bands of a film, in VASP (42 atoms): 4,923 s on 32 vCPUs (AMD EPYC).", "RPBE single point of a bulk crystal, in VASP (6 atoms): 209 s on 16 vCPUs (AMD EPYC)."]}